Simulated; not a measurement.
{"formula": "Ca5SnSe6", "space_group": "C2/m", "property": "orbital make-up of the electronic states", "method": {"name": "r²SCAN+rVV10, with Löwdin's projections of the states", "program": "our DFT code", "known_error": "In our tests on 61 crystals, our DFT code and VASP agreed within 0.05 eV on a centre and 1 point on a share nine times in ten, but another choice of orbitals often changes a share by 10 to 60% of itself, and typically moves a centre by 0.1 eV, or by 0.3 for an early metal's d and 0.7 for a metal's p."}, "notes": ["Our DFT code projects the states on free atoms' orbitals, made orthogonal by Löwdin's method, and our own script averages over energy, so counts and shares are approximate.", "A shell's centre is the mean energy of the middle 80% of its filled states, over all its element's atoms, and its marks are the means around their 10% and 90% points. Its count includes its share of the bonds, so a formally empty shell has one too.", "Energies are from the valence-band top, and states are counted down to −17 eV. A shell may have gaps between its marks, so its centre is a mean and needn't be a level. Weight in a distant band can pull a mark far out, and the centre too.", "The shares of the highest filled and the lowest empty state are means over any states that are degenerate with them. Those within 0.3 eV can differ, since a flatter band nearby can outweigh that state.", "The rest of the states lies in shells that aren't named, such as most elements' outer s, or in no orbital, as between the atoms. Most metals' empty p shells aren't projected on, so their neighbours' counts and shares take in part of that weight.", "The empty d shell of Ca is projected on for the shares, and not for the counts.", "The d shell of Ca is wide enough to take in part of the neighbours' states, so its weight in the filled states can be too high.", "These states are calculated without spin–orbit coupling, which would split Se 4p and Sn 5p.", "The remaining notes are on the crystal's structure and ground state.", "The gap in r²SCAN+rVV10 is typically 20 to 30% too narrow, by our tests."], "values": {"filled_shells": {"Sn 5s": {"electrons_per_atom": 1.9, "centre_eV": -5.04, "lower_mark_eV": -7.9, "upper_mark_eV": -0.2}, "Sn 5p": {"electrons_per_atom": 1.7, "centre_eV": null, "lower_mark_eV": null, "upper_mark_eV": -2.2}, "Se 4p": {"electrons_per_atom": 5.3, "centre_eV": -2.15, "lower_mark_eV": -3.5, "upper_mark_eV": -1.1}}, "shares_within_0.3_eV_of_the_valence_band_top_percent": {"Se 4p": 55, "Sn 5s": 28, "Ca 3d": 14, "the rest": 4}, "shares_within_0.3_eV_of_the_conduction_band_bottom_percent": {"Ca 3d": 88, "Se 4p": 2, "the rest": 10}, "shares_of_the_highest_filled_state_percent": {"Se 4p": 55, "Sn 5s": 27, "Ca 3d": 15, "the rest": 3}, "shares_of_the_lowest_empty_state_percent": {"Ca 3d": 90, "the rest": 10}}, "structure": {"cell": {"a": 7.272, "b": 12.596, "c": 7.268, "beta": 109.49}, "sites": [["Ca", "2a", 0, 0, 0], ["Ca", "4g", 0, 0.3353, 0], ["Ca", "4h", 0, 0.1672, 0.5], ["Sn", "2d", 0, 0.5, 0.5], ["Se", "4i", 0.2464, 0, 0.7521], ["Se", "8j", 0.2471, 0.1687, 0.2476]], "relaxed_in": "r²SCAN+rVV10", "starting_structure": "a calculated one from the Alexandria database"}, "ground_state": {"method": "r²SCAN+rVV10", "program": "our DFT code", "energy_above_hull_meV_per_atom": 26, "magnetic_order": "none"}, "notes_on_the_results": {"notes": ["Part of Sn 5p lies far down, among the s bands, which pull its lower mark down to −12.2 eV, and can pull its centre too, which comes out at −4.06 eV, so neither is given as a value."]}, "run_times": {"this_property": ["Our DFT code, r²SCAN+rVV10 single point with density of states, 2 runs (12 atoms, 4×4×4 k-mesh, 648-point k-mesh for the density of states): 31 to 39 s each on 16 vCPUs (AMD EPYC).", "Of these, the runs added for the analysis of the shells (methods run: r²SCAN+rVV10) used 8.3 vCPU-minutes.", "Of these, the runs added for the analysis of the band edges (methods run: r²SCAN+rVV10) used 10 vCPU-minutes.", "A calculation may also rest on runs that weren't added for it."]}}